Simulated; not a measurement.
{"formula": "Sr2LaIn3", "space_group": "Cmmm", "property": "Bader charges", "method": {"name": "r²SCAN, with Bader's analysis of the density", "program": "our DFT code", "known_error": "In our tests on over 100 crystals, our DFT code's and VASP's mean charges of an element differed by 0.01 e in the median, and by about 0.3 e at most, in perchlorates, where our DFT code's match a calculation with all the electrons."}, "notes": ["Sites are numbered by element in the order of the structure's list, and are given only where an element's atoms differ by 0.05 e or more.", "A Bader charge is not an oxidation state: in a salt it's usually smaller, and in an alloy it also counts how the atoms share the space.", "Our own script averages the atoms' charges, and gives any maximum of the density on a bond between two like atoms of a non-metal or metalloid to those atoms.", "Electrons between the atoms, as in an electride, count as an atom's unless the density has a maximum there."], "values": {"mean_charges_e": {"Sr": 1.28, "La": 1.22, "In": -1.26}, "charges_of_unlike_sites_e": {"In1": -1.34, "In2": -1.22}, "mean_basin_volumes_Å3": {"Sr": 21.6, "La": 27.2, "In": 41.6}}, "structure": {"cell": {"a": 5.678, "b": 17.08, "c": 8.047}, "sites": [["Sr", "2a", 0, 0, 0], ["Sr", "2d", 0, 0, 0.5], ["Sr", "4i", 0, 0.3333, 0], ["La", "4j", 0, 0.3397, 0.5], ["In", "4l", 0, 0.5, 0.2485], ["In", "8n", 0, 0.1708, 0.2606]], "relaxed_in": "r²SCAN", "starting_structure": "a calculated one from the Alexandria database"}, "ground_state": {"method": "r²SCAN", "program": "our DFT code", "energy_above_hull_meV_per_atom": 26, "magnetic_order": "none"}, "run_times": {"this_property": ["Our DFT code, r²SCAN single point with Bader charges (12 atoms, 216 k-points): 19 s on 16 vCPUs (AMD EPYC)."]}}